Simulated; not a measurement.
{"formula": "Hf", "space_group": "P6/mmm", "property": "dilute substitutional solute", "of": {"solute": "Ge"}, "method": {"name": "r²SCAN supercell, relaxed in a fixed cell and corrected for its strain", "program": "dft", "known_error": "In pure non-magnetic metals, plain r²SCAN missed 22 measured heats of solution by 0.13 eV on average and up to 0.5, 32 changes of volume by 0.6 Å³ and up to 3.8, with transition metals' the worst, and 18 bindings with a vacancy by 0.07 eV and up to 0.2, and all three heats at saturation were 0.3 to 0.7 eV too high."}, "notes": ["One atom of Ge took the place of one of Hf in a supercell of 48 atoms that repeats every 9.9 Å, and the atoms were relaxed in the fixed cell. Each of two unlike sites was calculated.", "An element's sites are numbered in the order in which the structure lists them.", "The values leave out spin–orbit coupling."], "values": {"replaces": "Hf", "site": ["Hf", "2d", "1/3", "2/3", 0.5], "heat_of_solution_from_its_element_eV": -0.78, "the_same_with_the_replaced_atom_put_in_its_reference_form_eV": -0.82, "heat_of_solution_at_saturation_eV": null, "change_of_volume_Å3_per_solute_atom": -5.0}, "structure": {"cell": {"a": 4.974, "c": 3.089}, "sites": [["Hf", "1a", 0, 0, 0], ["Hf", "2d", "1/3", "2/3", 0.5]], "relaxed_in": "r²SCAN", "starting_structure": "a calculated one from the Open Quantum Materials Database"}, "ground_state": {"method": "r²SCAN", "program": "dft", "energy_above_hull_meV_per_atom": 34, "magnetic_order": "none"}, "notes_on_the_results": {"notes": ["Its heat of solution on Hf2 is −0.78 eV, counted from Ge (space group Fd-3m), so dissolving it gives off heat. The heat would be 0.23 eV on Hf1. At saturation the heat on Hf2 is 1.37 eV, with a chemical potential, counted from the element at 0 K, of −2.15 eV for Ge, in equilibrium with elemental Hf and solid Hf₂Ge from the Materials Project. The higher the heat at saturation, the less dissolves. The host lies 34 meV per atom above the reference form of its element. The replaced atom is counted as joining the host itself, but the solute's chemical potential at saturation is the one beside that form, so where a compound sets it, that heat is lower than it would be beside the host. The heat at saturation isn't settled for this form of the host, and is only for information.", "With the Ge on Hf2, relaxing moves the nearest atoms: 11 Hf by between 0.15 Å inwards and 0.01 Å outwards. The Ge stays on the site, and as nearest neighbours has 11 Hf at 2.79 to 3.27 Å. By the cell's stress and the host's bulk modulus, each atom of Ge would shrink the crystal by 5.0 Å³, or 23% of a mean atom's volume. This state has no moments, and no run started with one on the solute.", "On Hf1 the Ge would change the volume by −9.8 Å³, and has 14 Hf at 3.04 to 3.25 Å.", "No site between the atoms was calculated. Each cell was relaxed again after the Ge had been pushed 0.3 Å off its place, so that no symmetry could hold it. That gained no more than 0.02 eV. A lower form may still have been missed. Zero-point motion and the entropy of vibrations are left out.", "The remaining notes are on the crystal's structure and ground state.", "Another structure of this formula, a measured one (COD 1539076) in space group P6_3/mmc, lies 34 meV per atom below the crystal."]}, "run_times": {"this_property": ["Choice of a supercell: 5 s on 16 vCPUs (AMD EPYC).", "r²SCAN single point (3 atoms, 2,880 k-points): 15 s on 4 vCPUs (AMD EPYC).", "r²SCAN single point, 2 runs (3 atoms, 2,880 k-points): 10 s each on 4 vCPUs (AMD EPYC).", "r²SCAN single point, 2 runs (48 atoms, 180 k-points): 1.7 to 2.4 min each on 16 vCPUs (AMD EPYC).", "r²SCAN relaxation in a fixed cell, 6 runs (48 atoms, 3×3×3 k-mesh): from 36 s (4 steps) to 3.7 min (6 steps) on 16 vCPUs (AMD EPYC), summing to 10 min.", "Together these used 3.9 vCPU-hours.", "Its runs, timed or not, include those on the perfect crystal, but not any shared ones behind its elements' energies and its competing phases."]}}